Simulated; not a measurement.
{"step": "Si3H8* → SiH3SiH2* + SiH3*", "face": "CoSi₂(110)", "about": "Part of a network of reactions for the thermal atomic layer deposition of CoSi2 on itself. The slab was cut from the crystal at rev-vdW-DF2's lattice (a = 5.349 Å), and is 7.6 Å thick, with its lowest 60% of atoms held and Co and Si outermost. In rev-vdW-DF2 its surface energy is 16% above that of the lowest face that was tried, (111), at chemical potentials midway between those of the film's equilibria with its two neighbouring solids. In rev-vdW-DF2's tests of this slab with Cl, CO and an adatom, a finer k-mesh than the energies' moved an energy of adsorption by up to 0.03 eV (1.8%), a wider cell (where the site was the same) by 0.02 eV (1.3%), and more held layers by 0.03 eV (1.8%), where the percentages are of those energies' mean size.", "method": "Plane-wave PAW DFT in our DFT code. rev-vdW-DF2 made the structures and vibrations, from starts that learned potentials proposed, and r²SCAN+rVV10, optB88-vdW and RPBE are single points on those structures. optB88-vdW is close kin to rev-vdW-DF2, so their agreement shows little, and RPBE has no dispersion, so it binds large fragments too weakly. A star marks what is adsorbed. Each fragment is alone in its cell on a clean face, where a film that grows is crowded and rough. Energies are electronic, with no zero-point energy unless they say so. The slab is Co30Si60, with its lowest 54 atoms held, in a cell of 1.21 nm² by 27.5 Å, with a dipole correction. Its k-mesh is 2×2 shifted for structures and 3×3 shifted for energies, which are extrapolated from a Gaussian smearing of 0.2 eV. Each energy had a search for lower electronic states. rev-vdW-DF2's also tested for a magnet, and the other methods have spin only where it found one. Wavenumbers are with the slab held still, so by the reduced mass the stretch of a bond to one of its atoms is too low, by up to about half where that atom is much the lighter. Reactants and products are each at their lowest found, and apart, from runs that aren't among those timed here. For a metal complex that any cycle doses, a whole silane, H2, O2, O3 and N2O, that is only among the forms in which it lands from the gas. Free molecules and solids were relaxed in rev-vdW-DF2 too, in cells and meshes of their own, and each method has one cutoff for them and the slab. Atoms count as bonded within 1.22 times the sum of their covalent radii plus 0.1 Å, and hollows of different stacking aren't told apart.", "search": "The learned potential PET-MAD began 18 scans and 40 guesses with the bonds half made, and refined the lowest. Another learned potential climbed from 32 copies of the lowest tops. DFT tried 2 of the lowest paths, and a lower one may exist. Moves between sites and conformers are taken to be faster than the step. One calculator jumped between all these structures, which is the likely cause of any warning on its trajectory's energy.", "known_errors": ["Against 15 barriers of small molecules on Ru, Rh, Ir and NiAl, derived from measurements (three are those of functionals that match molecular beams, one of them RPBE), the mean absolute error was 0.41 eV (46% of the mean size) in rev-vdW-DF2, 0.50 (55%) in r²SCAN+rVV10, 0.35 (39%) in optB88-vdW and 0.16 (18%) in RPBE. On average rev-vdW-DF2 put the 7 from the gas 0.56 eV (77%) too low, the 5 splittings on the surface 0.29 eV (31%) too low and the 3 recombinations 0.28 eV (22%) too high. In rev-vdW-DF2, 29 differences between them of over 0.2 eV (0.87 on average) were 58% off, and 86% had the right sign. So rev-vdW-DF2 missed our pass mark (0.2 eV and 25%, with differences under 50% off and 85% right in sign). RPBE met it. Trends between faces are barely tested. No measured case had a halogen, a precursor or a large ligand, or was on Mo or a silicide.", "A random 162 steps were searched again on PET-MAD alone, about three times as hard and from another seed. In rev-vdW-DF2 its top was over 0.1 eV lower (about 14% of a typical barrier) in 24, and that much higher in 11. Only 10 of the lower ones were converged saddles that lead to the products, and those were at most 0.5 eV lower.", "As a test of the program alone, VASP made r²SCAN+rVV10 single points on the same structures for 1099 steps of smaller fragments without spin. Its barriers differed from our DFT code's by a mean 0.004 eV (0.6% of their mean size), and by at most 0.03."], "outcome": "On the lowest proposed path DFT couldn't converge this step's saddle, so the barrier is only an estimate, which may be too high or too low. The top is no stationary point: DFT relaxed it with its reacting coordinates held where PET-MAD's path was highest, and with springs on any other bond within the adsorbate that was about to part. Its distances from the slab were held too, as a first relaxation slid away from that point or was otherwise unsound. ", "in_rev-vdW-DF2": {"apart": {"SiH3SiH2*": "Si to 1 Co and 1 Si; H to 1 Co (×2); Si to 1 Co and 2 Si", "SiH3*": "Si to 1 Co and 1 Si; H to 1 Co"}, "at_the_top": {"bonds_to_the_slab_Å": "none, and the nearest contact is 3.16 Å", "own_bonds_Å": {"Si1–H2": 1.49, "Si1–H3": 1.49, "Si1–H4": 1.49, "Si1–Si5": 2.35, "Si5–H6": 1.5, "Si5–H7": 1.5, "Si5–Si8": 2.35, "Si8–H9": 1.5, "Si8–H10": 1.5, "Si8–H11": 1.5}, "bader_charge_e": -0.02, "bader_charges_e": {"Si1": 1.95, "Si5": 1.28, "Si8": 1.91}, "work_function_eV": {"clean": 5.09, "with_it": 4.89}, "largest_move_of_a_slab_atom_Å": 0.13, "wavenumbers_cm-1": "26 28 34 38 54 55 105 109 138 315 376 412 421 444 552 579 679 682 827 853 888 899 903 919 922 2115 2121 2128 2134 2142 2147 2157 2160", "structure_Å": "Si1 0.00 0.00 5.82; H2 -0.48 0.01 7.24; H3 -0.40 -1.29 5.19; H4 -0.66 1.12 5.08; Si5 2.33 0.26 5.69; H6 2.73 1.56 6.30; H7 3.03 -0.84 6.43; Si8 2.96 0.24 3.42; H9 2.71 -1.11 2.83; H10 2.11 1.23 2.68; H11 4.39 0.60 3.21"}}, "notes": ["Si3H8* has no energy, as it relaxed to SiH3SiHSiH2* + 2 H*."], "doubts": ["Some of these results are doubtful; see the notes after them."], "notes_on_the_results": {"doubts": ["SiH3SiH2* is 0.27 eV higher in rev-vdW-DF2 in the lowest pose found with no bond past the usual limit.", "On PET-MAD the molecule broke as it landed in 109 of 112 tries, so it probably also has a faster way to split than this one."]}, "run_times": ["a search for a fragment's poses with the learned potential PET-MAD (101 atoms): 1,383 s on 16 vCPUs (AMD EPYC).", "a search for a step's saddles with the learned potential PET-MAD (101 atoms): 2,447 s on 16 vCPUs (AMD EPYC).", "rev-vdW-DF2 search for a saddle and its ends in our DFT code, with the learned potential PET-MAD choosing the steps (101 atoms): 3,985 s on 16 vCPUs (Intel Xeon).", "rev-vdW-DF2 relaxation of a slab in our DFT code (90 atoms): 25 s on 16 vCPUs (AMD EPYC).", "rev-vdW-DF2 single point on a slab in our DFT code, with a search for lower electronic states, 3 runs (90 to 101 atoms): 54 to 3,316 s each on 16 vCPUs (Intel Xeon).", "r²SCAN+rVV10 single point on a slab in our DFT code, with a search for lower electronic states, 2 runs (90 to 101 atoms): 262 to 265 s each on 16 vCPUs (Intel Xeon).", "optB88-vdW single point on a slab in our DFT code, with a search for lower electronic states, 2 runs (90 to 101 atoms): 52 to 86 s each on 16 vCPUs (AMD EPYC).", "RPBE single point on a slab in our DFT code, with a search for lower electronic states, 2 runs (90 to 101 atoms): 29 to 65 s each on 16 vCPUs (AMD EPYC).", "searches for saddles and their ends with a learned potential, and not DFT (101 atoms): 35 s on one shared H100.", "rev-vdW-DF2 relaxation of a held top in our DFT code, with the learned potential PET-MAD choosing the steps (101 atoms): 85 s on 16 vCPUs (AMD EPYC).", "rev-vdW-DF2 force constants of an adsorbate by finite differences in our DFT code, 2 runs (101 atoms): 361 to 1,009 s each on 16 vCPUs (AMD EPYC)."]}